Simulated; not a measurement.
{"step": "SiH3CH3* → SiH2CH3* + H*", "covered_by": "Ta*, 27 in the cell, or 17.7 a nm²", "face": "TaSi₂(10-12)", "about": "Part of a network of reactions for the thermal atomic layer deposition of TaSi2 on itself. The slab was cut from the crystal at rev-vdW-DF2's lattice (a = 4.800, c = 6.586 Å), and is 7.6 Å thick, with its lowest 52% of atoms held and Si outermost. In rev-vdW-DF2 it had the lowest surface energy of 24 endings of 6 low-index faces that aren't polar, each in its smallest cell, at chemical potentials midway between those of the film's equilibria with its two neighbouring solids. In rev-vdW-DF2's tests of this slab with Cl, CO and an adatom, a finer k-mesh than the energies' moved an energy of adsorption by up to 0.009 eV (0.6%), a wider cell (where the site was the same) by 0.01 eV (0.7%), and more held layers by 0.06 eV (3.8%), where the percentages are of those energies' mean size.", "method": "Plane-wave PAW DFT in our DFT code. rev-vdW-DF2 made the structures and vibrations, from starts that learned potentials proposed, and r²SCAN+rVV10, optB88-vdW and RPBE are single points on those structures. optB88-vdW is close kin to rev-vdW-DF2, so their agreement shows little. RPBE has no dispersion, so it binds large fragments too weakly, to the slab and to each other. A star marks what is adsorbed. Energies are electronic, with no zero-point energy unless they say so. PET-MAD ran with D3 dispersion. The slab is Ta27Si60, with its lowest 45 atoms held, in a cell of 1.53 nm² by 27.5 Å, with a dipole correction. Its k-mesh is 2×2 shifted for structures and 3×3 shifted for energies, which are extrapolated from a Gaussian smearing of 0.2 eV. Each energy had a search for lower electronic states. rev-vdW-DF2's also tested for a magnet, and the other methods have spin only where it found one. In a bond or a structure the slab's atoms are marked (s) and the layer's (l), and z is from the slab's highest atom under the layer alone. Atoms count as bonded within 1.22 times the sum of their covalent radii plus 0.1 Å, and hollows of different stacking aren't told apart. Wavenumbers are with the slab held still, so by the reduced mass the stretch of a bond to one of its atoms is too low, by up to about half where that atom is much the lighter. The layer is held still too, so the stretch of a heavy atom's bond to one of its light atoms can be several times too low. The layer serves as the surface. Its atoms stay near their places in the lowest arrangement found in which all touch the slab, and none of the slab's moves by over about 1.8 Å. Each energy is taken against that layer alone. Whatever the equation names is added to the whole layer. Whether such a layer would form, or last at a process's temperature, isn't tested here. Each reactant and product is at its lowest found, in a cell of its own with the whole layer.", "the_layer_alone_in_rev-vdW-DF2": {"copies_by_their_bonds": {"Ta to 1 Si": 9, "Ta to 3 Si and 1 Ta": 4, "Ta to 3 Si and 2 Ta": 3, "Ta to 2 Si and 1 Ta": 3, "Ta to 4 Si and 3 Ta": 3, "Ta to 5 Si and 2 Ta": 3, "Ta to 2 Si": 2}, "contacts_of_bonding_length_between_copies": {"Ta–Ta": 88}, "it_rebuilds_the_face": "It moves atoms of the slab by up to about 1.7 Å."}, "search": "The learned potential PET-MAD began 18 scans and 40 guesses with the bonds half made, and refined the lowest. DFT tried 3 of its lowest paths, and a lower one may exist. Moves between sites are taken to be faster than the step.", "known_errors": ["Against 15 barriers of small molecules on Ru, Rh, Ir and NiAl, derived from measurements (three are those of functionals that match molecular beams, one of them RPBE), the mean absolute error was 0.41 eV (46% of the mean size) in rev-vdW-DF2, 0.50 (55%) in r²SCAN+rVV10, 0.35 (39%) in optB88-vdW and 0.16 (18%) in RPBE. On average rev-vdW-DF2 put the 7 from the gas 0.56 eV (77%) too low, the 5 splittings on the surface 0.29 eV (31%) too low and the 3 recombinations 0.28 eV (22%) too high. In rev-vdW-DF2, 29 differences between them of over 0.2 eV (0.87 on average) were 58% off, and 86% had the right sign. So rev-vdW-DF2 missed our pass mark (0.2 eV and 25%, with differences under 50% off and 85% right in sign). RPBE met it. Trends between faces are barely tested. No measured case had a halogen, a precursor or a large ligand, or was on Mo or a silicide.", "That check is of clean faces. Among spectators only two values were checked, water's binding among O on Ru and CO's barrier to burning among O on Rh (with 0.44 of a layer, against the measured 0.5), and the mean absolute error was 0.18 eV (20% of the mean size) in rev-vdW-DF2, 0.33 (37%) in r²SCAN+rVV10, 0.18 (21%) in optB88-vdW and 0.27 (30%) in RPBE. These are too few for a pass.", "A lower arrangement may exist. A fragment that is no step's reactant has seldom had such a start.", "Of 161 random states and tops on covered faces, a search twice as long from another seed found one lower by over 0.1 eV for 29 (18%), by 1.12 eV at most, and only a higher one for 25. It found one for 1 of the 2 that had none.", "In 14 random cases with no spin in the narrower cells, VASP's r²SCAN+rVV10 gave the saddles' heights over their two ends within 0.008 eV of this program's on average (1.0% of their mean size), and 0.04 eV at worst."], "outcome": "The top is a saddle that was converged on DFT's forces, with a negative curvature along its mode. DFT relaxations from its two sides gave the structures before and after it. Those could stop at 0.05 eV/Å, so either may be a shelf and no true minimum.", "top_above_the_reactants_eV": {"covered": {"rev-vdW-DF2": 0.3, "r²SCAN+rVV10": 0.33, "optB88-vdW": 0.36, "RPBE": 0.4, "range": "0.10 eV, 29% of their mean size (0.06 eV without RPBE)"}}, "top_above_the_free_molecule_eV": {"covered": {"rev-vdW-DF2": -2.57, "r²SCAN+rVV10": -2.97, "optB88-vdW": -2.4, "RPBE": -1.91, "range": "1.06 eV, 43% of their mean size (0.57 eV without RPBE)", "signs": "agree"}, "clean": {"rev-vdW-DF2": -0.77, "r²SCAN+rVV10": -0.84, "optB88-vdW": -0.59, "RPBE": 0.01}}, "top_above_the_products_eV": {"covered": {"rev-vdW-DF2": 0.96, "r²SCAN+rVV10": 1.01, "optB88-vdW": 1.02, "RPBE": 1.08, "range": "0.12 eV, 12% of their mean size (0.06 eV without RPBE)"}, "clean": {"rev-vdW-DF2": 0.67, "r²SCAN+rVV10": 0.78, "optB88-vdW": 0.6, "RPBE": 0.59}}, "reaction_energy_eV": {"covered": {"r²SCAN+rVV10": -0.68, "optB88-vdW": -0.67, "RPBE": -0.67, "signs": "agree"}}, "rise_of_the_top_from_the_clean_face_eV": {"rev-vdW-DF2": -1.81, "r²SCAN+rVV10": -2.13, "optB88-vdW": -1.81, "RPBE": -1.91, "range": "0.32 eV, 17% of their mean size (0.32 eV without RPBE)", "signs": "agree"}, "rates": {"about": "By transition-state theory, at kT/h over the highest in free energy of the top and the two sides, with no tunnelling, diffusion or count of equivalent paths. Where two fragments meet, a constant is per site, and is to be multiplied by both coverages. The adsorbate's atoms vibrate harmonically on a rigid slab, with imaginary modes and those under 50 cm⁻¹ raised to that, which understates the entropy of what is loosely bound. They leave out the layer's own vibrations and the entropy of its arrangements.", "°C": [200, 300, 400], "forward": {"rev-vdW-DF2_zero_point_change_to_the_top_eV": -0.03, "rev-vdW-DF2_prefactor_over_the_top_at_300_°C_per_s": "8.2e+12", "log10_rate_constant_per_s": {"rev-vdW-DF2": [10.0, 10.6, 10.9], "r²SCAN+rVV10": [9.7, 10.3, 10.7], "optB88-vdW": [9.5, 10.1, 10.5], "RPBE": [8.9, 9.7, 10.2], "range": [1.1, 0.9, 0.7], "range_without_RPBE": [0.5, 0.5, 0.4]}}, "backward": {"rev-vdW-DF2_zero_point_change_to_the_top_eV": 0.01, "rev-vdW-DF2_prefactor_over_the_top_at_300_°C_per_s": "4.8e+12", "log10_rate_constant_per_s": {"rev-vdW-DF2": [2.3, 4.1, 5.4], "r²SCAN+rVV10": [1.8, 3.7, 5.0], "optB88-vdW": [1.7, 3.6, 5.0], "RPBE": [1.0, 3.1, 4.5], "range": [1.3, 1.0, 0.9], "range_without_RPBE": [0.6, 0.5, 0.4]}}, "from_the_gas": {"about": "Of an ideal gas that is trapped at every collision, and then either leaves or takes this step, on 15 sites a nm².", "collisions_per_site_and_s_at_10_Pa": [12000.0, 11000.0, 10000.0], "log10_chance_per_collision": {"rev-vdW-DF2": [0.0, 0.0, 0.0], "r²SCAN+rVV10": [0.0, 0.0, 0.0], "optB88-vdW": [0.0, 0.0, 0.0], "RPBE": [0.0, 0.0, 0.0], "range": [0.0, 0.0, 0.0], "range_without_RPBE": [0.0, 0.0, 0.0]}}}, "in_rev-vdW-DF2": {"apart": {"SiH3CH3*": "Si to 4 Ta; H to 1 Ta (×3)", "SiH2CH3*": "Si to 4 Ta; H to 2 Ta; H to 1 Ta", "H*": "H to 2 Ta"}, "along_the_path": {"before": {"eV_against_the_top_on_the_structures_mesh": -0.27, "parting_Si5–H7_Å": 1.74, "bonded": "Si to 4 Ta; H to 1 Ta (×3)"}, "top": {"eV_against_the_top_on_the_structures_mesh": 0.0, "parting_Si5–H7_Å": 2.23, "bonded": "Si to 4 Ta; H to 1 Ta (×2); H to 2 Ta"}, "after": {"eV_against_the_top_on_the_structures_mesh": -0.44, "parting_Si5–H7_Å": 3.15, "bonded": "Si to 4 Ta; H to 2 Ta; H to 3 Ta; H to 1 Ta"}}, "at_the_top": {"bonds_to_the_slab_Å": {"Si5–Ta(l)": [2.58, 2.63, 2.7, 3.18], "H6–Ta(l)": [1.96], "H7–Ta(l)": [1.93, 2.02], "H8–Ta(l)": [1.92]}, "own_bonds_Å": {"C1–H2": 1.1, "C1–H3": 1.1, "C1–H4": 1.1, "C1–Si5": 1.88, "Si5–H6": 1.65, "Si5–H8": 1.74}, "bader_charge_e": -1.13, "bader_charges_e": {"C1": -0.71, "H2": 0.03, "H3": 0.03, "H4": 0.02, "Si5": 1.19, "H6": -0.64, "H7": -0.46, "H8": -0.58}, "work_function_eV": {"the_layer_alone": 4.36, "with_it": 4.2}, "wavenumbers_cm-1": "182i 95 113 138 175 244 262 444 614 700 743 754 996 1017 1227 1298 1309 1389 1399 1400 1447 2942 3025 3027", "structure_Å": "C1 0.00 0.00 5.64; H2 0.80 -0.07 6.40; H3 -0.49 0.98 5.74; H4 -0.75 -0.78 5.84; Si5 0.69 -0.18 3.91; H6 1.43 -1.65 4.05; H7 0.46 1.79 2.89; H8 2.04 0.87 4.20; Ta(l) -1.01 -2.20 2.13; Ta(l) 1.71 -1.73 2.11; Ta(l) 2.30 1.17 2.32; Ta(l) -0.24 0.64 1.51"}}, "notes": ["Past the top further bonds part, to give SiHCH3* + 2 H*, so the path doesn't end at the equation's products."], "doubts": ["Some of these results are doubtful; see the notes after them."], "notes_on_the_results": {"doubts": ["On PET-MAD 33 of 40 starts of SiH3CH3* broke up, so it may split as it lands. Its state is only the lowest that stayed whole.", "In rev-vdW-DF2 1 of 4 starts of SiH2CH3* didn't stay as they were. The lowest of those became SiCH3* + 2 H*, 0.80 eV below the given state, which may be short-lived."]}, "run_times": ["a search for a fragment's layers with the learned potential PET-MAD (117 atoms): 2,686 s on 16 vCPUs (AMD EPYC).", "anneals by molecular dynamics, and relaxations with a learned potential, and not DFT (114 atoms): 105 s on one shared H100.", "relaxations with a learned potential, and not DFT (114 atoms): 2 s on one shared H100.", "rev-vdW-DF2 relaxation of a slab in our DFT code, 5 runs (114 atoms): 230 to 302 s each on 16 vCPUs (AMD EPYC, Intel Xeon).", "rev-vdW-DF2 single point on a slab in our DFT code, with a search for lower electronic states, 2 runs (114 atoms): 65 to 702 s each on 16 vCPUs (AMD EPYC).", "a search for a fragment's poses with the learned potential PET-MAD (122 atoms): 665 s on 16 vCPUs (AMD EPYC).", "a search for a step's saddles with the learned potential PET-MAD (122 atoms): 1,305 s on 16 vCPUs (AMD EPYC).", "rev-vdW-DF2 search for a saddle and its ends in our DFT code, with the learned potential PET-MAD choosing the steps (122 atoms): 4,747 s on 16 vCPUs (AMD EPYC).", "a run of our DFT code that needed more memory, 2 runs (114 to 122 atoms): 266 to 333 s each on 16 vCPUs (AMD EPYC).", "rev-vdW-DF2 single point on a slab in our DFT code, with a search for lower electronic states, 2 runs (114 to 122 atoms): 350 to 616 s each on 32 vCPUs (AMD EPYC, Intel Xeon).", "r²SCAN+rVV10 single point on a slab in our DFT code, with a search for lower electronic states, 2 runs (114 to 122 atoms): 786 to 834 s each on 16 vCPUs (AMD EPYC, Intel Xeon).", "optB88-vdW single point on a slab in our DFT code, with a search for lower electronic states, 2 runs (114 to 122 atoms): 283 to 466 s each on 16 vCPUs (AMD EPYC, Intel Xeon).", "RPBE single point on a slab in our DFT code, with a search for lower electronic states, 2 runs (114 to 122 atoms): 179 to 189 s each on 16 vCPUs (AMD EPYC, Intel Xeon).", "rev-vdW-DF2 force constants of an adsorbate by finite differences in our DFT code, 2 runs (122 atoms): 1,904 to 4,439 s each on 16 vCPUs (Intel Xeon)."]}